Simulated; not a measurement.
{"title": "On fluorinated bixbyite In₂O₃(111), with 3.4 F per nm², one In atom takes 3 OH in exchange for the surface's halide", "sort": "ligand exchange", "process": "A model of a step in thermal atomic layer etching. Materials and reagents are varied systematically, so this pair needn't be a known or workable etch.", "surface": "fluorinated bixbyite In₂O₃(111), with 3.4 F per nm². The reacting atom is one of the top In atoms, chosen for its bonds to F. It starts with 3 O and 3 F as neighbours, of which no F is terminal.", "notation": "Each energy is that of its equation's right side less the left, so it's negative where energy is released. What isn't in square brackets is a gas.", "series": [{"series": "On fluorides and fluorinated surfaces, a metal atom takes 3 OH in exchange for the surface's halide", "what_changes": "the surface", "here": "fluorinated bixbyite In₂O₃(111), with 3.4 F per nm²"}, {"series": "On fluorinated bixbyite In₂O₃(111), with 3.4 F per nm², one In atom takes 3 of an anionic ligand in exchange for the surface's halide", "what_changes": "the ligand", "here": "OH"}, {"series": "On fluorinated bixbyite In₂O₃(111), with 3.4 F per nm², one In atom takes one OH after another", "what_changes": "their number", "here": 3}, {"series": "On fluorides and fluorinated surfaces, a metal atom takes as many OH as its valence", "what_changes": "the surface", "here": "fluorinated bixbyite In₂O₃(111), with 3.4 F per nm²"}], "method": {"slab": "The slab was cut from the bulk crystal, with 3 trilayers, of which the lowest is held. Some of the top layer's O were each exchanged for two F, at places that were sought with the learned potential PET-MAD and ranked in r²SCAN+rVV10. Its back has the same ending, which is held too. For this record DFT relaxed all but the 43 held atoms of the slab's 126 (In₄₈O₆₆F₁₂), in a periodic cell of 14.32 by 14.32 Å at 120° (1.78 nm²) that is 27.5 Å high.", "dft": "Plane-wave PAW DFT in our DFT code, with a cutoff of 570 eV (around which the plane waves fade out), a 2×2 mesh of k-points shifted from Γ by 0.5 and 0.5 of a step, Gaussian smearing of 0.02 eV and a dipole correction. Each gas is one molecule in a box, at the same cutoff. Structures were converged on r²SCAN+rVV10's own forces, to 0.03 eV/Å unless a doubt says otherwise, by our optimiser, in which a learned potential only chooses the next point. Each energy is then a single point with a search for lower electronic states, magnetic ones included. The values in HSE06-D3(BJ), rev-vdW-DF2, RPBE and ωB97M-V are such single points on r²SCAN+rVV10's structures, and not those methods' own minima or saddles. RPBE has no dispersion term, so can put a state that dispersion binds, as it does a large adsorbed molecule, far too high.", "search": "Each changed surface was searched with the potential PET-MAD-S 1.6, learned from r²SCAN without spin, with D3(BJ) added, in 432 to 576 relaxations from random starts, short hot dynamics, ligands placed anew and hops of anions. Only forms in which every ligand is whole and bonded to the reacting atom, and no other metal atom has moved by over 1.6 Å, were counted. Those counts include a deeper search, from new starts and with more moves of anions, for the surface with 2 OH on its In atom and 2 F fewer, the surface with 3 OH on its In atom and 3 F fewer and the surface without its In atom and 3 F. The vacancy was also searched without the limit on moves, which gained 0.1 eV at most. Molecules' shapes and spins were searched with the learned potential OrbMol-v2. DFT relaxed the lowest one or few of each, and its own lowest is given. A lower form may exist."}, "known_errors": ["This sort missed our check against the temperatures at which chlorosilanes and TiCl₄ begin to etch fluoride powders, which tests only an order. Over 17 cases, the energy of an atom's whole removal from one flat face in r²SCAN+rVV10 put 28 of 38 like pairs (74%) in the measured order, where the mark was 75% and chance gives 50%. Those cases rest on seven slabs, and no other ligand or sort of surface was tested.", "A search with twice the effort and another seed led DFT to a form of one of the changed surfaces over 0.1 eV lower in 11 of 46 repeated cases (by up to 1.33 eV). Those repeats were made without any deeper search. On halides, slabs with 1.5 to 2.1 times the atoms changed 12 cases' energies by 0.076 eV on average (2.1% of their mean size), and by at most 0.22. VASP, on the same structures and where it found the same total moments, changed 26 cases' energies by 0.035 eV on average (1.3% of their mean size), and by at most 0.18. A finer k-mesh changed 24 cases' energies by 0.007 eV on average (0.2% of their mean size), and by at most 0.08.", "With two or more ligands on the atom, one search alone can miss a far lower form. ", "Molecules and crystals passed our check of the changes between like cases, against measured or tabulated enthalpies, which include the vibrations that these energies lack. r²SCAN+rVV10's mean errors, with their shares of the enthalpies' mean size, were 0.17 eV (5%) for 19 sublimations of halides, 0.10 eV (9%) for 13 gaseous dimers and adducts, 0.31 eV (33%) for 9 gas reactions that each exchange two to four F for Cl (half of it from InF₃ alone) and 0.33 eV (35%) for 4 reactions that form gaseous acetylacetonates. In the first two groups its values mostly lie above the enthalpies. On r²SCAN+rVV10's structures the four shares were 4, 8, 50 and 52% in HSE06-D3(BJ); 11, 10, 39 and 46% in rev-vdW-DF2; 43, 42, 41 and 53% in RPBE; 4, 5, 35 and 24% in ωB97M-V.", "Energies are electronic ones, extrapolated to no smearing, with no zero-point, thermal or entropy terms and no spin–orbit coupling. They hold for this slab and coverage, and the slab's size wasn't varied for this case.", "These are differences between minima. No barrier was calculated, nor any decomposition of the ligands, and each gas is the one written molecule, though some would condense or form larger ones."], "values": [{"quantity": "energy to take up the last ligand from its acid", "definition": "[the surface with 2 OH on its In atom and 2 F fewer] + H₂O → [the surface with 3 OH on its In atom and 3 F fewer] + HF", "eV": {"r²SCAN+rVV10": 0.26, "HSE06-D3(BJ)": 0.21, "rev-vdW-DF2": 0.23, "RPBE": 0.34, "ωB97M-V": 0.23}, "agreement": "The 4 methods with dispersion agree on the sign, and span 0.05 eV, or 19% of r²SCAN+rVV10's value. RPBE, without dispersion, has the same sign as r²SCAN+rVV10."}, {"quantity": "energy for the atom to leave with its ligands", "definition": "[the surface with 3 OH on its In atom and 3 F fewer] → [the surface without its In atom and 3 F] + In(OH)₃", "eV": {"r²SCAN+rVV10": 6.93, "HSE06-D3(BJ)": 6.51, "rev-vdW-DF2": 5.82, "RPBE": 3.95, "ωB97M-V": 7.0}, "agreement": "The 4 methods with dispersion agree on the sign, and span 1.18 eV, or 17% of r²SCAN+rVV10's value. RPBE, without dispersion, has the same sign as r²SCAN+rVV10."}, {"quantity": "energy for the atom to leave as its plain halide", "definition": "[the starting surface] → [the surface without its In atom and 3 F] + InF₃", "eV": {"r²SCAN+rVV10": 6.65, "HSE06-D3(BJ)": 6.17, "rev-vdW-DF2": 5.54, "RPBE": 3.88, "ωB97M-V": 6.68}, "agreement": "The 4 methods with dispersion agree on the sign, and span 1.14 eV, or 17% of r²SCAN+rVV10's value. RPBE, without dispersion, has the same sign as r²SCAN+rVV10."}, {"quantity": "energy of the whole removal from this site", "definition": "[the starting surface] + 3 H₂O → [the surface without its In atom and 3 F] + In(OH)₃ + 3 HF", "eV": {"r²SCAN+rVV10": 7.54, "HSE06-D3(BJ)": 6.97, "rev-vdW-DF2": 6.32, "RPBE": 4.77, "ωB97M-V": 7.53}, "agreement": "The 4 methods with dispersion agree on the sign, and span 1.22 eV, or 16% of r²SCAN+rVV10's value. RPBE, without dispersion, has the same sign as r²SCAN+rVV10."}], "states": {"about": "All of these are r²SCAN+rVV10's, unless a key names another method. An atom's number is its place in the cell, and a bonded neighbour is any atom within about 1.3 times the sum of the covalent radii. A slab's gap and edges are those of the whole thin slab at its k-points, surface states and underside included, so they aren't the material's own. Those points omit Γ, so they can overstate even the slab's gap, and serve only to compare states. Where a molecule has no bound empty level, its LUMO is a state of its box. The dipole is the whole cell's, and is positive where its positive end is on top. Numbers differ from state to state. Positions are those of the reacting atom, its ligands and their bonded neighbours, or of the atoms around a vacancy, with the vacuum along +z.", "each": [{"state": "the starting surface", "formula": "In₄₈O₆₆F₁₂", "bonded_neighbours_Å": {"In102": "O85 2.11, O86 2.11, O84 2.11, F122 2.22, F123 2.22, F121 2.22"}, "bonds_that_tie_it_to_the_surface_Å": {"In102": [2.11, 2.11, 2.11, 2.22, 2.22, 2.22]}, "bader_charges_e": {"In102": 2.03}, "gap_eV": {"r²SCAN+rVV10": 1.99, "HSE06-D3(BJ)": 2.96}, "band_edges_from_the_vacuum_eV": {"r²SCAN+rVV10": {"highest_filled": -7.25, "lowest_empty": -5.26}, "HSE06-D3(BJ)": {"highest_filled": -7.94, "lowest_empty": -4.98}}, "dipole_e_Å": 0.04, "positions_Å": "O84 15.99 0.97 12.30; O85 14.33 -1.93 12.30; O86 12.65 0.96 12.30; In102 14.32 0.00 13.16; F121 14.38 1.89 14.32; F122 12.66 -0.89 14.32; F123 15.92 -0.99 14.32"}, {"state": "the surface with 2 OH on its In atom and 2 F fewer", "formula": "In₄₈H₂O₆₈F₁₀", "other_starts_relaxed_by_dft_lie_higher_by_eV": [0.1, 0.48, 0.48], "bonded_neighbours_Å": {"In102": "O86 2.12, O84 2.12, O85 2.12, O127 2.26, O125 2.27, F121 2.23"}, "bonds_that_tie_it_to_the_surface_Å": {"In102": [2.12, 2.12, 2.12, 2.23]}, "ligands'_bonds_to_metal_atoms_Å": ["OH: O125–In100 2.43, O125–In102 2.27, O125–In109 2.29", "OH: O127–In101 2.42, O127–In102 2.26, O127–In111 2.30"], "rise_from_its_starting_place_Å": 0.03, "bader_charges_e": {"In102": 1.99, "O125": -1.25, "O127": -1.25, "sum over the ligands": -1.34}, "gap_eV": {"r²SCAN+rVV10": 2.0, "HSE06-D3(BJ)": 2.96}, "dipole_e_Å": 0.53}, {"state": "the surface with 3 OH on its In atom and 3 F fewer", "formula": "In₄₈H₃O₆₉F₉", "other_starts_relaxed_by_dft_lie_higher_by_eV": [0.0], "bonded_neighbours_Å": {"In102": "O86 2.12, O84 2.12, O85 2.12, O124 2.28, O128 2.28, O126 2.28"}, "bonds_that_tie_it_to_the_surface_Å": {"In102": [2.12, 2.12, 2.12]}, "ligands'_bonds_to_metal_atoms_Å": ["OH: O124–In100 2.43, O124–In102 2.28, O124–In109 2.30", "OH: O126–In101 2.43, O126–In102 2.28, O126–In111 2.30", "OH: O128–In99 2.43, O128–In102 2.28, O128–In110 2.30"], "rise_from_its_starting_place_Å": 0.06, "bader_charges_e": {"In102": 1.97, "O124": -1.26, "O126": -1.26, "O128": -1.26, "sum over the ligands": -2.03}, "gap_eV": {"r²SCAN+rVV10": 1.99, "HSE06-D3(BJ)": 2.95}, "band_edges_from_the_vacuum_eV": {"r²SCAN+rVV10": {"highest_filled": -6.51, "lowest_empty": -4.52}, "HSE06-D3(BJ)": {"highest_filled": -7.18, "lowest_empty": -4.23}}, "dipole_e_Å": 0.78, "positions_Å": "O84 15.97 0.97 12.30; O85 14.34 -1.91 12.30; O86 12.66 0.94 12.30; In99 17.81 -0.06 13.11; In100 12.63 3.05 13.11; In101 12.52 -2.99 13.11; In102 14.32 0.00 13.22; In109 16.21 2.93 13.44; In110 15.91 -3.10 13.44; In111 10.84 0.18 13.44; O124 14.37 1.95 14.39; H125 14.25 1.97 15.35; O126 12.61 -0.93 14.39; H127 12.65 -1.05 15.35; O128 15.98 -1.02 14.40; H129 16.06 -0.93 15.35"}, {"state": "H₂O", "formula": "H₂O", "bonded_neighbours_Å": {"H1": "O2 0.96"}, "bader_charges_e": {"H1": 0.57, "O2": -1.14}}, {"state": "HF", "formula": "HF", "bonded_neighbours_Å": {"H1": "F2 0.92"}, "bader_charges_e": {"H1": 0.72, "F2": -0.72}}, {"state": "the surface without its In atom and 3 F", "formula": "In₄₇O₆₆F₉", "other_starts_relaxed_by_dft_lie_higher_by_eV": [0.38, 0.4, 0.47], "bonded_neighbours_Å": {"O86": "In110 2.06, In61 2.08, In100 2.13", "O85": "In109 2.06, In59 2.08, In101 2.13", "O84": "In108 2.06, In60 2.08, In99 2.13", "F120": "In110 2.12, In101 2.21", "F121": "In109 2.12, In99 2.21", "In110": "O86 2.06, O92 2.15, O89 2.15, O117 2.16, F120 2.12", "In109": "O85 2.06, O91 2.15, O88 2.15, O119 2.16, F121 2.12", "In108": "O84 2.06, O90 2.15, O87 2.15, O118 2.16, F122 2.12"}, "gap_eV": {"r²SCAN+rVV10": 1.71, "HSE06-D3(BJ)": 2.71}, "dipole_e_Å": 0.43, "positions_Å": "O84 16.06 0.93 12.23; O85 14.26 -1.97 12.23; O86 12.65 1.04 12.23; In108 16.14 2.71 13.27; In109 15.75 -2.93 13.27; In110 11.07 0.22 13.27; F120 12.13 -1.15 14.48; F121 16.41 -1.32 14.48"}, {"state": "In(OH)₃", "formula": "InH₃O₃", "other_starts_relaxed_by_dft_lie_higher_by_eV": [0.04], "bonded_neighbours_Å": {"In1": "O4 1.98, O6 1.98, O2 1.98"}, "bader_charges_e": {"In1": 1.81, "O2": -1.17, "O4": -1.17, "O6": -1.17}, "homo_lumo_gap_eV": {"r²SCAN+rVV10": 4.72, "HSE06-D3(BJ)": 5.88}, "positions_Å": "In1 7.71 8.13 8.47; O2 7.12 7.84 10.34; H3 6.37 8.40 10.56; O4 9.25 7.12 7.75; H5 9.62 6.52 8.40; O6 6.76 9.43 7.32; H7 7.14 9.49 6.44"}, {"state": "InF₃", "formula": "InF₃", "bonded_neighbours_Å": {"In1": "F4 1.92, F3 1.92, F2 1.92"}, "bader_charges_e": {"In1": 2.05, "F4": -0.68}}]}, "run_times": ["r²SCAN+rVV10 relaxation in our DFT code, with the learned potential PET-MAD choosing the steps, 15 runs (122 to 129 atoms): 87 to 337 s each on 16 vCPUs (AMD EPYC, Intel Xeon).", "r²SCAN+rVV10 single point in our DFT code, with a search for lower electronic states, 15 runs (122 to 129 atoms): 194 to 815 s each on 16 vCPUs (AMD EPYC, Intel Xeon, Intel Xeon Platinum 8488C).", "search for low forms with the learned potential PET-MAD and D3(BJ), 9 runs (122 to 129 atoms): 1,279 to 4,745 s each on 16 vCPUs (AMD EPYC, Intel Xeon).", "search for low forms with the learned potential PET-MAD and D3(BJ) (126 atoms): 1,986 s on 32 vCPUs (AMD EPYC).", "rev-vdW-DF2 single point in our DFT code, with a search for lower electronic states, 5 runs (122 to 129 atoms): 163 to 339 s each on 16 vCPUs (AMD EPYC, Intel Xeon).", "RPBE single point in our DFT code, with a search for lower electronic states, 5 runs (122 to 129 atoms): 143 to 245 s each on 16 vCPUs (AMD EPYC, Intel Xeon).", "HSE06-D3(BJ) single point in our DFT code, with a search for lower electronic states, 2 runs (122 to 126 atoms): 30 to 31 s each on one H200.", "ωB97M-V single point in our DFT code, with a search for lower electronic states, 2 runs (122 to 126 atoms): 99 to 112 s each on one H200.", "HSE06-D3(BJ) single point in our DFT code, with a search for lower electronic states, 3 runs (122 to 129 atoms): 34 to 37 s each on one H100.", "ωB97M-V single point in our DFT code, with a search for lower electronic states, 3 runs (122 to 129 atoms): 110 to 114 s each on one H100.", "search for a molecule's low forms with the learned potential OrbMol-v2, 4 runs (2 to 7 atoms): 8 to 21 s each on 8 vCPUs (AMD EPYC).", "r²SCAN+rVV10 relaxation of a molecule in our DFT code, with the learned potential OrbMol-v2 choosing the steps, 5 runs (2 to 7 atoms): 12 to 21 s each on 16 vCPUs (AMD EPYC).", "r²SCAN+rVV10 single point of a molecule in our DFT code, with a search for lower electronic states, 5 runs (2 to 7 atoms): 32 to 113 s each on 8 vCPUs (AMD EPYC, Intel Xeon).", "rev-vdW-DF2 single point of a molecule in our DFT code, with a search for lower electronic states, 4 runs (2 to 7 atoms): 18 to 81 s each on 8 vCPUs (AMD EPYC, Intel Xeon).", "RPBE single point of a molecule in our DFT code, with a search for lower electronic states, 4 runs (2 to 7 atoms): 9 to 20 s each on 8 vCPUs (AMD EPYC, AMD EPYC 9755).", "HSE06-D3(BJ) single point of a molecule in our DFT code, with a search for lower electronic states, 4 runs (2 to 7 atoms): 19 to 46 s each on 8 vCPUs (AMD EPYC, AMD EPYC 9755).", "ωB97M-V single point of a molecule in our DFT code, with a search for lower electronic states, 3 runs (2 to 4 atoms): 58 to 66 s each on 8 vCPUs (AMD EPYC).", "a run of our DFT code that needed more memory (7 atoms): 202 s on 8 vCPUs (Intel Xeon).", "ωB97M-V single point of a molecule in our DFT code, with a search for lower electronic states (7 atoms): 104 s on 16 vCPUs (Intel Xeon 6975P-C)."]}